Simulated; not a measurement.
{"formula": "Ba3MgIr2O9", "space_group": "P6_3/mmc", "property": "altermagnetism and spin splitting", "method": {"name": "r²SCAN", "program": "dft", "known_error": "Its classing of a given order agreed with a second analysis for all 137 antiferromagnets in our tests, so it is as sure as the calculated order and structure."}, "notes": ["These values belong to the calculated collinear order, which may well not be the real one, and another order would have others.", "The values leave out spin–orbit coupling.", "The remaining notes are on the crystal's structure and ground state.", "Without a U, r²SCAN can turn an insulating oxide or halide with moments into a metal.", "The magnetic orders were compared without spin–orbit coupling, which is strong on Ir, and can change which is lowest.", "r²SCAN can give a metal moments that are too large, or that the real one lacks, and can choose the wrong order."], "caution": "The crystal's structure or ground state is in some doubt; see the notes after the results.", "values": {"is_altermagnet": false, "largest_spin_moment_within_a_sphere_μB": 0.34, "best_other_order_less_best_altermagnet_meV_per_magnetic_atom": -9.5}, "structure": {"cell": {"a": 5.759, "c": 14.18}, "sites": [["Ba", "2b", 0, 0, 0.25], ["Ba", "4f", "1/3", "2/3", 0.0849], ["Mg", "2a", 0, 0, 0], ["Ir", "4f", "1/3", "2/3", 0.6602], ["O", "6h", 0.5099, 0.0198, 0.25], ["O", "12k", 0.1728, 0.3456, 0.5832]], "relaxed_in": "r²SCAN", "starting_structure": "a calculated one from the Materials Project"}, "ground_state": {"method": "r²SCAN", "program": "dft", "energy_above_hull_meV_per_atom": 6, "magnetic_order": "antiferromagnetic"}, "notes_on_the_results": {"notes": ["In the calculated order, spins are parallel out to 2.55 Å, and opposed in 1/3 of the Ir–Ir pairs at 5.63 Å and in 2/3 at 5.76 Å. The real crystal's pattern can be another.", "It isn't an altermagnet, since a translation takes one spin's atoms to the other's, which makes the two spins' bands the same at every k-point. Of the orders that were searched, the best altermagnet lies 9.5 meV per Ir higher.", "The remaining notes are on the crystal's structure and ground state.", "Spin–orbit coupling takes the ground state's density of states at the Fermi level from 0.18 to 0.54 per eV per atom. So large a change may come from a sharp peak, and is then unreliable.", "By the formula's charges, its Ir has four 5d electrons, and in an octahedron spin–orbit coupling usually leaves such an ion with no moment (J = 0). So the real crystal may well have no moments on Ir, and no order of them. In our tests K₂OsBr₆ and Ba₂YIrO₆ kept their moments even with the coupling, though both are really non-magnetic (Warzanowski et al., doi:10.1103/PhysRevB.108.125120, 2023; and Hammerath et al., arXiv:1707.06027, 2017).", "Spin–orbit coupling takes the ground state's largest spin moment from 0.34 to 0.23 μB."]}}